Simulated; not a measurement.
{"step": "TaCl5* + H* → TaCl4* + HCl*", "covered_by": "H*, 24 in the cell, or 17.2 a nm²", "face": "Al₃Ta(110)", "about": "Part of a network of reactions for the thermal atomic layer deposition of Al3Ta on itself. The slab was cut from the crystal at rev-vdW-DF2's lattice (a = 3.846, c = 8.550 Å), and is 8.1 Å thick, with its lowest 57% of atoms held and Al outermost. In rev-vdW-DF2 it had the lowest surface energy of 23 endings of 9 low-index faces that aren't polar, each in its smallest cell, at chemical potentials midway between those of the film's equilibria with its two neighbouring solids. In rev-vdW-DF2's tests of this slab with Cl, CO and an adatom, a finer k-mesh than the energies' moved an energy of adsorption by up to 0.01 eV (0.7%), a wider cell (where the site was the same) by 0.01 eV (0.6%), and more held layers by 0.04 eV (2.3%), where the percentages are of those energies' mean size.", "method": "Plane-wave PAW DFT in our DFT code. rev-vdW-DF2 made the structures and vibrations, from starts that learned potentials proposed, and r²SCAN+rVV10, optB88-vdW and RPBE are single points on those structures. optB88-vdW is close kin to rev-vdW-DF2, so their agreement shows little. RPBE has no dispersion, so it binds large fragments too weakly, to the slab and to each other. A star marks what is adsorbed. Energies are electronic, with no zero-point energy unless they say so. PET-MAD ran with D3 dispersion. The slab is Al66Ta18, with its lowest 48 atoms held, in a cell of 1.40 nm² by 27.5 Å, with a dipole correction. Its k-mesh is 2×2 shifted for structures and 3×3 for energies, which are extrapolated from a Gaussian smearing of 0.2 eV. Each energy had a search for lower electronic states. rev-vdW-DF2's also tested for a magnet, and the other methods have spin only where it found one. In a bond or a structure the slab's atoms are marked (s) and the layer's (l), and z is from the slab's highest atom under the layer alone. Atoms count as bonded within 1.22 times the sum of their covalent radii plus 0.1 Å, and hollows of different stacking aren't told apart. Wavenumbers are with the slab held still, so by the reduced mass the stretch of a bond to one of its atoms is too low, by up to about half where that atom is much the lighter. The layer is held still too, so the stretch of a heavy atom's bond to one of its light atoms can be several times too low. The layer's copies are spectators, and whatever the equation names is added to them. Every structure has that same count, which stay whole on the slab but are arranged anew, and its energy is taken against the layer alone, as its own search arranged it, which needn't be the lowest way. What is added can squeeze the spectators into the rest of a small cell, which can cost more than on a wide face at this coverage. Only a metal atom that is added, bare or in a complex, may bond to spectators, and not if one of its ligands is their like. Any other bond to one counts as another species, and so as another step. Whether such a layer would form, or last at a process's temperature, isn't tested here. Each reactant and product is at its lowest found, in a cell of its own with the whole layer. But TaCl5* was sought by landing the free molecule, so a lower form may lie behind a barrier. A path may pass through such a form, and the values still count from the given one.", "the_layer_alone_in_rev-vdW-DF2": {"copies_by_their_bonds": {"H to 2 Al": 11, "H to 1 Al and 1 Ta": 6, "H to 1 Al": 3, "H to 2 Al and 1 Ta": 2, "H to 1 Ta": 2}, "copies_under_a_slab_atom": 1, "it_rebuilds_the_face": "It moves atoms of the slab by up to about 1.6 Å."}, "search": "The learned potential PET-MAD began 36 scans and 80 guesses with the bonds half made, tried tops in 80 further arrangements of the spectators, and refined the lowest. DFT tried 2 of its lowest paths, and a lower one may exist. Moves between sites, of the spectators too, are taken to be faster than the step.", "known_errors": ["Against 15 barriers of small molecules on Ru, Rh, Ir and NiAl, derived from measurements (three are those of functionals that match molecular beams, one of them RPBE), the mean absolute error was 0.41 eV (46% of the mean size) in rev-vdW-DF2, 0.50 (55%) in r²SCAN+rVV10, 0.35 (39%) in optB88-vdW and 0.16 (18%) in RPBE. On average rev-vdW-DF2 put the 7 from the gas 0.56 eV (77%) too low, the 5 splittings on the surface 0.29 eV (31%) too low and the 3 recombinations 0.28 eV (22%) too high. In rev-vdW-DF2, 29 differences between them of over 0.2 eV (0.87 on average) were 58% off, and 86% had the right sign. So rev-vdW-DF2 missed our pass mark (0.2 eV and 25%, with differences under 50% off and 85% right in sign). RPBE met it. Trends between faces are barely tested. No measured case had a halogen, a precursor or a large ligand, or was on Mo or a silicide.", "In all 26 whole reactions that were checked against tabulated enthalpies (of metal halides, carbonyls and RuO₄), all four methods put the way from the gaseous precursor to the film too far uphill, by a mean 1.6 to 1.9 eV a molecule (47% to 57% of the mean size). Their spread doesn't show this error, and how it's shared among the steps is unknown.", "That check is of clean faces. Among spectators only two values were checked, water's binding among O on Ru and CO's barrier to burning among O on Rh (with 0.44 of a layer, against the measured 0.5), and the mean absolute error was 0.18 eV (20% of the mean size) in rev-vdW-DF2, 0.33 (37%) in r²SCAN+rVV10, 0.18 (21%) in optB88-vdW and 0.27 (30%) in RPBE. These are too few for a pass.", "A lower arrangement may exist. A fragment that is no step's reactant has seldom had such a start.", "Of 161 random states and tops on covered faces, a search twice as long from another seed found one lower by over 0.1 eV for 29 (18%), by 1.12 eV at most, and only a higher one for 25. It found one for 1 of the 2 that had none.", "In 14 random cases with no spin in the narrower cells, VASP's r²SCAN+rVV10 gave the saddles' heights over their two ends within 0.008 eV of this program's on average (1.0% of their mean size), and 0.04 eV at worst."], "outcome": "The top is a saddle that was converged on DFT's forces, with a negative curvature along its mode. DFT relaxations from its two sides gave the structures before and after it. Those could stop at 0.05 eV/Å, so either may be a shelf and no true minimum. It's the highest point of a path of several stages, not all of which DFT followed. The saddle's mode hardly changes the reacting Ta–Cl or Cl–H distance, so it's mainly another motion, such as a turn, a slide or an approach to the slab.", "top_above_the_reactants_eV": {"covered": {"rev-vdW-DF2": 4.55, "r²SCAN+rVV10": 4.84, "optB88-vdW": 4.9, "RPBE": 5.18, "range": "0.63 eV, 13% of their mean size (0.35 eV without RPBE)"}}, "rates": {"about": "By transition-state theory, at kT/h over the highest in free energy of the top and the two sides, with no tunnelling, diffusion or count of equivalent paths. Where two fragments meet, a constant is per site, and is to be multiplied by both coverages. The adsorbate's atoms vibrate harmonically on a rigid slab, with imaginary modes and those under 50 cm⁻¹ raised to that, which understates the entropy of what is loosely bound. They leave out the layer's own vibrations and the entropy of its arrangements. The products apart have no energy here, so no rise to them is counted.", "°C": [200, 300, 400], "forward": {"rev-vdW-DF2_zero_point_change_to_the_top_eV": -0.01, "rev-vdW-DF2_prefactor_over_the_top_at_300_°C_per_s": "7.6e+11", "log10_rate_constant_per_s": {"rev-vdW-DF2": [-36.5, -28.0, -22.1], "r²SCAN+rVV10": [-39.6, -30.6, -24.3], "optB88-vdW": [-40.2, -31.1, -24.7], "RPBE": [-43.2, -33.6, -26.8], "range": [6.7, 5.6, 4.7], "range_without_RPBE": [3.7, 3.1, 2.6]}}}, "in_rev-vdW-DF2": {"apart": {"TaCl5*": "Cl to 1 Al; Ta to a spectator's H", "H*": "H to 1 Al"}, "along_the_path": {"before": {"eV_against_the_top_on_the_structures_mesh": -1.66, "parting_Ta1–Cl2_Å": 2.61, "forming_Cl2–H7_Å": 2.81, "bonded": "Ta to 1 Al; Cl to 1 Al (×3); H to 1 Ta"}, "top": {"eV_against_the_top_on_the_structures_mesh": 0.0, "parting_Ta1–Cl2_Å": 2.66, "forming_Cl2–H7_Å": 1.38, "bonded": "Ta to 1 Al; Cl to 1 Al (×3)"}, "after": {"eV_against_the_top_on_the_structures_mesh": -0.12, "parting_Ta1–Cl2_Å": 2.73, "forming_Cl2–H7_Å": 1.36, "bonded": "Ta to 1 Al; Cl to 1 Al (×3); Ta to a spectator's H"}}, "at_the_top": {"bonds_to_the_slab_Å": {"Ta1–Al(s)": [2.61], "Cl3–Al(s)": [2.36], "Cl4–Al(s)": [2.38], "Cl5–Al(s)": [2.4]}, "own_bonds_Å": {"Ta1–Cl2": 2.66, "Ta1–Cl3": 2.48, "Ta1–Cl4": 2.44, "Ta1–Cl5": 2.5, "Ta1–Cl6": 2.37, "Cl2–H7": 1.38}, "bader_charge_e": -1.34, "bader_charges_e": {"Ta1": 1.39, "Cl2": -0.36, "Cl3": -0.7, "Cl4": -0.7, "Cl5": -0.72, "Cl6": -0.53, "H7": 0.29}, "work_function_eV": {"the_layer_alone": 4.42, "with_it": 4.86}, "moment_of_the_cell_μB": 0.23, "wavenumbers_cm-1": "33 36 53 82 88 94 108 123 136 147 174 194 211 217 237 247 264 326 581 731 1683", "to_the_nearest_spectators_Å": ["H7–H(l) 1.31", "Cl3–H(l) 2.51", "Cl5–H(l) 2.68"], "structure_Å": "Ta1 0.00 0.00 1.19; Cl2 0.27 2.56 1.86; Cl3 -2.39 0.55 1.51; Cl4 0.15 -2.43 1.37; Cl5 2.49 0.21 1.38; Cl6 0.05 -0.03 3.56; H7 0.78 3.10 0.69; Al(s) 0.00 1.23 -1.11; Al(s) -2.73 0.97 -0.79; Al(s) 0.09 -2.98 -0.95; Al(s) 2.66 1.08 -0.86; H(l) 1.28 3.59 -0.42; H(l) -4.45 0.71 0.08; H(l) 3.67 -1.17 -0.60"}}, "notes": ["TaCl5* is bound differently on the clean face (Ta to 4 Al and 1 Ta; Cl to 1 Al (×4)), so the two faces' values are of unlike states.", "The clean face's top is no saddle."], "doubts": ["Some of these results are doubtful; see the notes after them."], "notes_on_the_results": {"doubts": ["TaCl5*, with the layer, moves an atom of the slab by about 1.79 Å, so it doesn't simply lie on the face as that was cut.", "On PET-MAD 30 of 112 starts of TaCl5* broke up, so it may split where it reaches the slab, as most of those starts put it in a ready hole in the layer. Its state is only the lowest that stayed whole.", "H*, with the layer, moves an atom of the slab by about 1.66 Å, so it doesn't simply lie on the face as that was cut.", "On a rigid slab the saddle has no imaginary mode, so its lowest one is left out of the rates.", "The top, with the layer, moves an atom of the slab by about 1.85 Å, so it doesn't simply lie on the face as that was cut.", "Past the top the new bond has formed, but the products are still joined. DFT didn't follow the rest of the way, so the barrier may be too low."]}, "run_times": ["a search for a fragment's layers with the learned potential PET-MAD (117 atoms): 1,854 s on 16 vCPUs (AMD EPYC).", "anneals by molecular dynamics, and relaxations with a learned potential, and not DFT (108 atoms): 93 s on one shared H100.", "relaxations with a learned potential, and not DFT (108 atoms): 1 s on one shared H100.", "rev-vdW-DF2 relaxation of a slab in our DFT code, 5 runs (108 atoms): 49 to 196 s each on 16 vCPUs (AMD EPYC, Intel Xeon).", "rev-vdW-DF2 single point on a slab in our DFT code, with a search for lower electronic states, 3 runs (108 atoms): 101 to 525 s each on 16 vCPUs (AMD EPYC, Intel Xeon).", "a search for a fragment's poses with the learned potential PET-MAD (90 atoms): 1,023 s on 16 vCPUs (Intel Xeon).", "a search for a step's saddles with the learned potential PET-MAD, 2 runs (91 to 115 atoms): 4,365 to 5,227 s each on 16 vCPUs (AMD EPYC, Intel Xeon).", "a search for a fragment's poses among spectators with the learned potential PET-MAD (114 atoms): 1,188 s on 16 vCPUs (AMD EPYC).", "rev-vdW-DF2 search for a saddle and its ends in our DFT code, with the learned potential PET-MAD choosing the steps (115 atoms): 20,822 s on 16 vCPUs (Intel Xeon).", "r²SCAN+rVV10 single point on a slab in our DFT code, with a search for lower electronic states (108 atoms): 330 s on 16 vCPUs (Intel Xeon).", "optB88-vdW single point on a slab in our DFT code, with a search for lower electronic states (108 atoms): 209 s on 16 vCPUs (Intel Xeon).", "RPBE single point on a slab in our DFT code, with a search for lower electronic states (108 atoms): 35 s on 16 vCPUs (AMD EPYC).", "rev-vdW-DF2 single point on a slab in our DFT code, with a search for lower electronic states (115 atoms): 649 s on 32 vCPUs (Intel Xeon).", "r²SCAN+rVV10 single point on a slab in our DFT code, with a search for lower electronic states (115 atoms): 301 s on 32 vCPUs (AMD EPYC).", "optB88-vdW single point on a slab in our DFT code, with a search for lower electronic states (115 atoms): 471 s on 32 vCPUs (Intel Xeon).", "RPBE single point on a slab in our DFT code, with a search for lower electronic states (115 atoms): 174 s on 32 vCPUs (AMD EPYC).", "rev-vdW-DF2 force constants of an adsorbate by finite differences in our DFT code, 2 runs (115 atoms): 980 to 1,208 s each on 16 vCPUs (Intel Xeon)."]}